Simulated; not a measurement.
{"formula": "Zr6Co2Zn", "space_group": "Immm", "property": "magnetic ground state among collinear orders", "method": {"name": "r²SCAN", "program": "dft", "known_error": "On metals of V to Ni other than oxides and halides in our tests, it told rightly whether a magnet has a net moment or is an antiferromagnet in 82 of 96, made strong magnets' net moments 14% too large on average, and gave moments to 13 of 22 that have no magnetic order. Its competing phases and elements may have used any of our builds. Put on one zero, their energies agreed within 0.13 meV per atom in nine of ten, but about one magnetic run in fifty ended in another state."}, "notes": ["The moments are spins alone, and a site's is that within a sphere whose radius is about 0.4 of its atom's shortest bond.", "A label such as Co1 counts that element's sites, in the structure's order.", "The polarisation is averaged over about 0.1 eV.", "r²SCAN puts the magnetic metals Cr, Fe and Co too low in energy beside many of their compounds, so one that has been made can seem unstable, most of all where that element is among its competing phases.", "This is the lowest state found from seven collinear starts."], "caution": "Some of these results are doubtful; see the notes after them.", "values": {"magnetic_order": "ferromagnetic", "kind_of_order_is_decided_in_this_method": false, "net_moment_μB_per_formula_unit": 0.13, "magnetisation_T": 0.009, "site_moments_μB": {"Co1": 0.07}, "spin_polarisation_at_fermi_level_percent": 7}, "structure": {"cell": {"a": 8.519, "b": 8.649, "c": 9.519}, "sites": [["Zr", "8l", 0, 0.2989, 0.2289], ["Zr", "8m", 0.1973, 0, 0.1744], ["Zr", "8n", 0.2979, 0.3192, 0], ["Co", "4g", 0, 0.1566, 0], ["Co", "4i", 0, 0, 0.3669], ["Zn", "2b", 0, 0.5, 0.5], ["Zn", "2d", 0.5, 0, 0.5]], "relaxed_in": "r²SCAN", "starting_structure": "a calculated one from the Alexandria database"}, "ground_state": {"method": "r²SCAN", "program": "dft", "energy_above_hull_meV_per_atom": 75}, "notes_on_the_results": {"notes": ["Its moments are too faint for the states to be ranked, so the kind of order isn't decided.", "DFT often gives a metal weak moments that the real one lacks, so this one's may not be real."]}}